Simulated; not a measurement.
{"formula": "TlBiCuCl6", "space_group": "C2", "property": "refractive index and optical absorption", "method": {"name": "r²SCAN+rVV10 by independent particles, moved to HSE06's gap, without excitons, local fields, phonons or spin–orbit coupling", "program": "dft", "known_error": "We have no test on magnets, and in our tests on 54 other crystals with direct gaps over 1.2 eV, it missed the refractive index measured below the gap by 3% on average."}, "notes": ["The onsets share the error of HSE06's gap. In our tests on 44 magnetic insulators of 3d metals, HSE06 missed the measured gap, mostly an edge of absorption, by 0.7 eV on average, and was usually too wide.", "The remaining notes are on the crystal's structure and ground state.", "r²SCAN binds monovalent Cu in halides too weakly against divalent Cu and the metal, by 0.3 to 0.5 eV for each Cu atom in our tests against measurement. So it makes the real CuCl, CuBr and CuI unstable, and halides with less Cu too stable.", "Without a U, the gap in r²SCAN+rVV10 of a compound with moments on an open d shell can be several times too narrow.", "r²SCAN+rVV10 can choose the wrong magnetic order, or give one to a crystal that really has none."], "caution": "Some of these results are doubtful; see the notes after them.", "values": {"refractive_index_at_long_wavelengths": 2.01, "electronic_permittivity": 4.03, "refractive_index_at_589_nm": 2.29, "refractive_index_at_589_nm_by_polarisation": {"at 40° from c": 2.08, "along b": 2.25, "at 45° from a": 2.54}, "birefringence_at_long_wavelengths": 0.154, "birefringence_at_589_nm": 0.46, "abbe_number": null, "onset_of_direct_absorption_at_1_per_μm_eV": 2.23, "onset_above_band_gap_eV": 0.04, "onset_of_direct_absorption_at_10_per_μm_eV": 2.24, "direct_absorption_at_589_nm_per_μm": 0, "efficiency_of_an_ideal_solar_cell_0.5_μm_thick_by_direct_absorption_percent": 17.3}, "structure": {"cell": {"a": 6.96, "b": 11.335, "c": 6.699, "beta": 94.65}, "sites": [["Tl", "2a", 0, 0, 0], ["Bi", "2b", 0, 0.6649, 0.5], ["Cu", "2b", 0, 0.322, 0.5], ["Cl", "4c", 0.1262, 0.4632, 0.7176], ["Cl", "4c", 0.1672, 0.1794, 0.691], ["Cl", "4c", 0.1884, 0.8062, 0.756]], "relaxed_in": "r²SCAN+rVV10", "starting_structure": "a calculated one from the Alexandria database"}, "ground_state": {"method": "r²SCAN+rVV10", "program": "dft", "energy_above_hull_meV_per_atom": 54, "magnetic_order": "antiferromagnetic"}, "notes_on_the_results": {"notes": ["Every transition is moved up by 1.18 eV, which makes the least direct gap 2.23 eV, as in HSE06. The band gap in HSE06 is 2.19 eV, and without phonons nothing is absorbed between the two.", "The transition across r²SCAN+rVV10's least direct gap is weak: its Kane energy 2|p|²/m is 0.07 eV, as a mean over polarisations. The first transition at that point whose mean Kane energy is 1 eV or more lies 2.97 eV higher. But absorption is strong just above that gap, so the transition across the least direct gap doesn't describe the edge.", "Up to 9 eV, the mean ε₂, smoothed by 0.1 eV, has peaks of 0.62 at 3.4 eV, 5.2 at 5.9 eV and 5.0 at 7.4 eV.", "The mean index doesn't rise from 656 nm to 486, where it is 2.16 and 1.95, so it has no Abbe number.", "Sunlight (AM1.5G) offers 10.8 mA/cm² above the band gap of 2.19 eV, of which a film 500 nm thick on a mirror, with no reflection at its front, absorbs 9.9. With only the radiative loss of a perfect absorber with that gap, a film's efficiency would be 17.3%. That is as uncertain as the absorption near the edge.", "The shift exceeds the gap that it corrects, so the strength of the absorption near the edge is uncertain. Where that absorption is strong, the index is uncertain too, even at long wavelengths. In a magnet one shift for all transitions is crude, and those within an ion's own shell, which colour many such crystals, are missing. If p, d or f levels of Tl and Bi form a band edge, spin–orbit coupling mixes them, which can brighten a weak or forbidden transition, though not one that parity forbids."]}, "run_times": {"this_property": ["HSE06 single point with band energies (18 atoms, 18 k-points, bands at 6 k-points, spin-polarised): 47 s on 16 vCPUs (AMD EPYC).", "r²SCAN+rVV10 single point with independent-particle optics (18 atoms, 96 k-points, 48-point k-mesh for the optics, 182 bands, k·p interpolation between the k-points, spin-polarised): 1.7 min on 16 vCPUs (Intel Xeon).", "r²SCAN+rVV10 single point with independent-particle optics (18 atoms, 96 k-points, 1 k-point for the optics, 29 empty bands, spin-polarised): 83 s on 16 vCPUs (Intel Xeon).", "Together these used 62 vCPU-minutes."]}}